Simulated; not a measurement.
{"formula": "RhAl", "space_group": "Pm-3m", "property": "vacancy", "of": {"defect": "Al vacancy", "charge": 0}, "method": {"name": "r²SCAN supercell, relaxed in a fixed cell", "program": "dft", "known_error": "In 25 pure metals the vacancy's energy was 0.3 eV from the measured one on average and up to 1.1 eV off; no alloy or metallic compound was checked, and of magnetic compounds only two oxides, whose O vacancies were 0.3 and 0.9 eV too high."}, "notes": ["It is in a supercell of 64 atoms that repeats every 10.3 Å.", "In the compound the chemical potential of Al is at most its element's, and wherever it is lower, the vacancy costs less by as much."], "values": {"formation_energy_with_its_atom_put_in_its_element_eV": 2.15, "the_same_with_no_atom_moved_eV": 2.28, "element_as": "fcc Al (space group Fm-3m)", "change_of_net_moment_muB": 0.0}, "structure": {"cell": {"a": 2.978}, "sites": [["Rh", "1a", 0, 0, 0], ["Al", "1b", 0.5, 0.5, 0.5]], "relaxed_in": "r²SCAN", "starting_structure": "a calculated one from the Materials Project"}, "ground_state": {"method": "r²SCAN", "program": "dft", "energy_above_hull_meV_per_atom": 0, "magnetic_order": "none"}, "notes_on_the_results": {"notes": ["Relaxing moves the nearest atoms: 8 Rh by 0.02 Å outwards on average; 6 Al by 0.06 Å inwards on average.", "A learned potential (PET-OMat) gave DFT its first guess, and found no other low minimum by pushing the atoms around this vacancy."]}, "run_times": {"this_property": ["The learned potential PET-OMat, relaxations of a supercell with a vacancy (63 atoms, 1 defect position): 18 s on 16 vCPUs (Intel Xeon).", "r²SCAN relaxation in a fixed cell, 2 runs (3×3×3 k-mesh, 3 steps): 24 s (63 atoms) and 42 s (64 atoms) on 16 vCPUs (AMD EPYC).", "r²SCAN single point, 3 runs (63 atoms): from 24 s to 30 s (both of those: 3×3×3 k-mesh, spin-polarised) on 16 vCPUs (AMD EPYC), summing to 82 s.", "r²SCAN single point, 3 runs: from 1 s (2 atoms, 864 k-points) to 41 s (63 atoms, 3×3×3 k-mesh) on 4 vCPUs (Intel Xeon), summing to 45 s.", "Together these used 47 vCPU-minutes.", "Its runs, timed or not, include those on the perfect crystal, but not any shared ones behind its element's energy."]}}